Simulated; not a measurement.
{"formula": "Sc2RhPdGa4", "space_group": "Amm2", "property": "optical response and colour of a metal", "method": {"name": "r²SCAN", "program": "dft", "known_error": "In our tests on 21 metals, its reflectance near 633 nm missed the measured one by 4 percentage points in the median, but by 19 to 28 in copper, TiN and AuAl₂, and in an earlier test by 38 in VN."}, "notes": ["The spectrum is that of independent particles, without local fields or spin–orbit coupling. The free electrons' damping isn't calculated, but taken as 0.1 eV. The transitions between bands are smeared by 0.1 eV, and their lifetimes, which would smooth peaks and dips, are left out.", "A reflectance is a flat surface's at normal incidence, and the colour is that of its mirror reflection in daylight. They and ε are means over polarisations. The film is free-standing and has that mean ε, and the sunlight is AM1.5G. The sphere is far smaller than the wavelength, and a value for a range is a mean over photon energy.", "The lowest plasmon is taken as the first energy at which ε₁ rises through zero with an ε₂ under 2, or under 5 if that zero is sharp. The strongest peak of energy loss can lie far higher. Over 8 eV ε₁ often grazes zero, so the plasmon can be many eV wide, and another zero could have counted. Its energy hasn't been tested against measurement."], "values": {"unscreened_plasma_energy_of_free_electrons_eV": 4.52, "least_unscreened_plasma_energy_over_polarisations_eV": 3.98, "polarisation_of_plasmon_and_onset": "along b", "lowest_plasmon_eV": 14.42, "interband_onset_eV": null, "reflectance_percent": {"450 nm": 48, "550 nm": 46, "633 nm": 53, "650 nm": 54}, "permittivity_at_633_nm": {"ε1": -1.8, "ε2": 16}, "interband_ε2": {"0.5 eV": 55, "0.75 eV": 28, "1 eV": 21, "1.25 eV": 23, "1.5 eV": 23, "2 eV": 16, "3 eV": 13, "5 eV": 8.7}, "plasmonic_quality_−ε1/ε2_at_633_nm": 0.11, "colour_CIELAB": {"L*": 75, "a*": 5, "b*": 1, "C*": 5}, "sunlight_absorbed_by_an_opaque_piece_percent": 43, "daylight_through_a_10_nm_film_percent": 30, "width_of_hyperbolic_range_eV": 0.0, "absorption_of_a_small_sphere_in_water_um2_per_um3": {"400 to 700 nm": 17, "700 to 1350 nm": 6.3}, "mean_interband_ε2_from_800_to_2500_nm": 27}, "structure": {"cell": {"a": 6.465, "b": 4.231, "c": 9.737}, "sites": [["Sc", "2a", 0, 0, 0], ["Sc", "2b", 0.5, 0, 0.1651], ["Rh", "2a", 0, 0, 0.2826], ["Pd", "2b", 0.5, 0, 0.8793], ["Ga", "4c", 0.1988, 0, 0.7105], ["Ga", "4c", 0.2988, 0, 0.4506]], "relaxed_in": "r²SCAN", "starting_structure": "a calculated one from the Open Quantum Materials Database"}, "ground_state": {"method": "r²SCAN", "program": "dft", "energy_above_hull_meV_per_atom": 12, "magnetic_order": "none"}, "notes_on_the_results": {"notes": ["The free electrons' plasma energy is 4.52 eV (4.0 along a, 5.1 along b and 4.4 along c). The plasmon is given for light polarised along b, where the crystal conducts best. That polarisation's ε₁ first rises through zero at 2.24 eV, but with an ε₂ of 9.4 that is too damped to count as a plasmon. The lowest zero that is sharp, or has little loss, is the plasmon at 14.42 eV.", "For light polarised along b, the ε₂ of the transitions between bands is already over 1 at 0.3 eV, the lowest energy that is looked at, so no onset is given. A clear window, in which it stays under 1 just above the plasmon, is looked for only where the plasmon lies under 5 eV.", "At 633 nm, by axis, ε is −2.6 + 19i along a, −4.6 + 14i along b and 1.8 + 16i along c. Depending on the polarisation, it reflects 55% along a, 55% along b and 48% along c, a contrast of 7 points.", "The absorption of a small sphere of it in water has no strong, clear peak between 0.5 and 5 eV, but rises to 60 μm² per μm³ by 5 eV. The sphere's plasmon needs ε₁ near −3.5 and a small ε₂.", "From 2.59 eV to 3.90 eV, ε₁ is negative for one polarisation and positive for another, and that is the widest of several such stretches. But to count as hyperbolic it has to be larger in size than ε₂ in both, and no such range is 0.05 eV wide. Within that stretch it comes nearest at 2.96 eV, where ε is −1.1 + 16i along a, 3.4 + 9.2i along b and −3.6 + 13i along c."]}, "run_times": {"this_property": ["r²SCAN single point with independent-particle optics (8 atoms, 480 k-points, 240-point k-mesh for the optics, 117 bands, k·p interpolation between the k-points): 78 s on 4 vCPUs (AMD EPYC)."]}}